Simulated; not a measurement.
{"formula": "NaCrSe2", "space_group": "R-3m", "property": "effective masses", "method": {"name": "r²SCAN without spin–orbit coupling or phonons, as the bare bands' conductivity masses, averaged over each edge's carriers at 300 K", "program": "The DFT code and BoltzTraP2 26.3.1", "known_error": "We have no test on magnets, whose masses depend strongly on the functional."}, "notes": ["A carrier's mass is the harmonic mean over directions.", "The distance to the next band is the least at one k-point, among the states within 0.1 eV of the edge.", "A density-of-states mass is that of one band with both spins which would hold as many carriers.", "Spin–orbit coupling splits a degenerate valence top, and can make the holes' density-of-states mass lighter.", "The moments are held in their order, which a real crystal may have lost at 300 K. Another order, even of nearly the same energy, can halve or double a heavy mass.", "Coordinates of k are in the reciprocal axes of the conventional cell.", "The remaining notes are on the crystal's structure and ground state.", "r²SCAN can choose the wrong magnetic order, or give one to a crystal that really has none."], "caution": "The crystal's structure or ground state is in some doubt; see the notes after the results.", "values": {"electron_mass_mₑ": 0.52, "electron_masses_by_direction_mₑ": {"in the ab plane": 0.46, "along c": 0.72}, "electron_density_of_states_mass_mₑ": 1.2, "effective_density_of_conduction_states_at_300_K_per_cm3": 3.1e+19, "conduction_bottom_at": "near k = (0.25, 0, 1)", "distance_to_the_next_conduction_band_of_its_spin_eV": 0.83, "distance_to_the_conduction_bottom_of_the_other_spin_eV": 0.77, "hole_mass_mₑ": 2.1, "hole_masses_by_direction_mₑ": {"in the ab plane": 1.6, "along c": 7.1}, "hole_density_of_states_mass_mₑ": 2.5, "effective_density_of_valence_states_at_300_K_per_cm3": 9.7e+19, "valence_top_at": "Γ", "distance_to_the_next_valence_band_of_its_spin_eV": 0.0, "distance_to_the_valence_top_of_the_other_spin_eV": 0.1}, "structure": {"cell": {"a": 3.762, "c": 20.287}, "sites": [["Na", "3a", 0, 0, 0], ["Cr", "3b", 0, 0, 0.5], ["Se", "6c", 0, 0, 0.2342]], "relaxed_in": "r²SCAN", "starting_structure": "a measured one from the Crystallography Open Database"}, "ground_state": {"method": "r²SCAN", "program": "dft", "energy_above_hull_meV_per_atom": 0, "magnetic_order": "ferromagnetic", "kind_of_order_is_decided_in_this_method": false}, "notes_on_the_results": {"notes": ["Two bands of one spin meet at the valence top.", "The remaining notes are on the crystal's structure and ground state.", "The magnetic order is undecided, since the lowest states are too close to rank with confidence.", "The gap depends on the order: in r²SCAN and on the same k-points, another state, with opposed spins and no net moment, has a gap that is 0.25 eV wider.", "Without a U, the gap in r²SCAN of a compound with moments on an open d shell can be several times too narrow."]}, "run_times": {"this_property": ["r²SCAN single point with band energies, 5 runs (4 atoms, 512 k-points, spin-polarised): from 6 s (bands at 1 k-point) to 14 s (bands at 282 k-points) on 4 vCPUs (AMD EPYC), summing to 51 s.", "r²SCAN single point with band energies, 2 runs (4 atoms, 512 k-points, bands at 320 k-points, spin-polarised): 9 to 11 s each on 16 vCPUs (AMD EPYC).", "BoltzTraP2, band interpolation and Boltzmann transport (4 atoms, 6 bands, 623 irreducible k-points): 47 s on 4 vCPUs (AMD EPYC).", "Together these used 12 vCPU-minutes."]}}